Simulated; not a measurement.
{"formula": "LiTlO2", "space_group": "I4_1/amd", "property": "band gap", "method": {"name": "HSE06, without phonons or spin–orbit coupling, but for the values that name the coupling", "program": "dft", "known_error": "In our tests on 150 semiconductors to which it gave 1 to 4 eV, HSE06 missed the measured gap by 0.3 eV on average, and was up to about 1 eV too narrow in ionic ones."}, "notes": ["HSE06's band edges were sought on its k-mesh, at points where the ground state's bands lie at or near their edges, and where its own levels pointed to a narrower gap. So a place that symmetry doesn't fix is usually taken from those bands, and is only rough.", "The change that spin–orbit coupling makes to the gap is from HSE06 made self-consistent with it.", "Coordinates of k are in the reciprocal axes of the conventional cell.", "The remaining notes are on the crystal's structure and ground state.", "A real form can lie above another if it is made at high pressure or temperature. DFT can also misrank two forms, as r²SCAN puts rutile above anatase, and hcp Co above bcc."], "structure": {"origin_choice": 2, "cell": {"a": 4.566, "c": 9.166}, "sites": [["Li", "4a", 0, 0.75, 0.125], ["Tl", "4b", 0, 0.25, 0.375], ["O", "8e", 0, 0.25, 0.1301]], "relaxed_in": "r²SCAN", "starting_structure": "a calculated one from the Materials Project"}, "values": {"band_gap_eV": 1.24, "gap_type": "indirect", "valence_top_at": "near k = (0.48, 0.48, 0.11)", "conduction_bottom_at": "Γ", "least_direct_gap_eV": 2.52, "least_direct_gap_at": "Γ", "band_gap_with_spin_orbit_eV": 1.22, "least_direct_gap_with_spin_orbit_eV": 2.51}, "ground_state": {"method": "r²SCAN", "program": "dft", "energy_above_hull_meV_per_atom": 41, "band_gap_eV": 0.63, "band_gap_with_spin_orbit_eV": 0.6, "magnetic_order": "none"}, "notes_on_the_results": {"notes": ["The remaining notes are on the crystal's structure and ground state.", "The crystal lies 41 meV per atom above another structure of this formula, one from our own calculations in space group P4/nmm."]}, "run_times": {"this_property": ["HSE06 single point with band energies, 2 runs (8 atoms): 8 s (75 k-points, bands at 1 k-point) and 14 s (147 k-points, bands at 5 k-points) on 16 vCPUs (AMD EPYC).", "HSE06+SOC single point with band energies (8 atoms, 75 k-points, bands at 1 k-point): 45 s on 16 vCPUs (AMD EPYC).", "Together these used 18 vCPU-minutes."]}}